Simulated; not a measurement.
{"formula": "Cu2CdGeSe2S2", "space_group": "C2", "property": "point defect", "of": {"defect": "Se vacancy"}, "method": {"name": "DD-RSH-CAM supercell at one k-point, with the atoms held where r²SCAN left them after a search in PBEsol, and corrected for its size", "program": "VASP 6.6.1, with our DFT code for the band gap and the permittivities, and pydefect 0.10.1 for the correction", "known_error": "Seven anion vacancies' levels were 0.2 eV from measured ones on average."}, "notes": ["Those differ slightly, which adds to the error of any difference between the runs, and can by itself fail a check.", "The remaining notes are on the crystal's structure and ground state.", "r²SCAN puts Cu's and Ag's filled d levels too high, so such a compound's gap is typically 0.6 to 1.1 eV too narrow, and can close."], "caution": "Some of these results are doubtful; see the notes after them.", "values": {"host_band_gap_eV": 1.64, "stable_charges": [0], "further_charges_may_be_stable": true, "transition_levels": []}, "structure": {"cell": {"a": 12.092, "b": 5.626, "c": 5.64, "beta": 117.02}, "sites": [["Cu", "4c", 0.2505, 0, 0.2798], ["Cd", "2a", 0, 0.4955, 0], ["Ge", "2b", 0, 0.015, 0.5], ["Se", "4c", 0.1381, 0.7775, 0.8663], ["S", "4c", 0.1313, 0.2344, 0.4021]], "relaxed_in": "r²SCAN", "starting_structure": "a calculated one from the Open Quantum Materials Database"}, "ground_state": {"method": "r²SCAN", "program": "our DFT code", "energy_above_hull_meV_per_atom": 12, "magnetic_order": "none"}, "notes_on_the_results": {"notes": ["Charges from +2 to 0 were calculated, in a supercell of 48 atoms whose images lie 10.4 Å apart. There, at one mean-value k-point, away from Γ, VASP relaxed six defect structures with PBEsol, and then, with r²SCAN, the best at each charge that the defect held. A relaxation stops, often at its first step in the second functional, once it is predicted to gain under 4 meV more in the first or 8 meV in the second, and that gain is counted. One that runs out of steps may have up to 50 meV left. The size correction (after Kumagai and Oba) uses a static permittivity of 11.2 to 11.5 by axis, from our DFT code's perturbation theory with r²SCAN. That functional gives this crystal a direct gap of only 0.44 eV, so the permittivity is a rough one, from a coarse k-mesh that avoids the points of high symmetry.", "VASP then ran DD-RSH-CAM on one of the defect's structures and on the perfect cell, with the atoms held. Those are the states that were stable in r²SCAN or might become so, and the hybrid hasn't tested any other charge. The valence-band top is the perfect cell's highest level, moved by r²SCAN's step from its k-point to the true top, and the gap of 1.6 eV is DD-RSH-CAM's by our DFT code. DD-RSH-CAM's share of exact exchange falls from 100% at short range to 10% at long range, which is the inverse of the crystal's electronic permittivity, and is half way between at 0.4 Å. In our tests DD-RSH-CAM gives Cu₂O its measured gap, but makes those of CuCl, CuBr and CuI 0.5 to 0.8 eV too wide.", "The defect is neutral at every Fermi level, with no level found in the gap. No positive state was found to be stable in the gap. No negative state was found to be stable in the gap.", "Counting from the valence-band top, the study from r²SCAN's energies, in HSE06's gap of 1.2 eV, has no level in the gap.", "At a charge of 0, its nearest Ge (at first 2.39 Å away) moves about 0.4 Å inwards, its 2 nearest Cu (at first 2.44 Å away) move about 0.5 Å outwards, and its nearest Cd (at first 2.65 Å away) moves about 0.55 Å inwards.", "No run was made at a negative charge, since the search stops where PBEsol shows no level of the defect's own for more electrons, so such a state isn't ruled out."]}, "run_times": {"this_property": ["Our DFT code, r²SCAN DFPT permittivity and Born charges with their ground state (8 atoms, 240 k-points, further k-points of its own for the field's response): 2.0 min on 16 vCPUs (AMD EPYC).", "Our DFT code, RPA@r²SCAN dielectric matrix at one q-point with its ground state (8 atoms, 4 k-points, 713 empty bands, 150 eV screening cutoff): 16 s on 16 vCPUs (AMD EPYC).", "Our DFT code, DD-RSH-CAM single point (8 atoms, 5×5×5 k-mesh): 2.5 min on 16 vCPUs (AMD EPYC).", "Our DFT code, DD-RSH-CAM's screened stand-in single point with band energies (8 atoms, 5×5×5 k-mesh, bands at 2 k-points): 4.4 min on 16 vCPUs (AMD EPYC).", "Our DFT code, r²SCAN single point (8 atoms, 60 k-points): 11 s on 4 vCPUs (Intel Xeon 6975P-C).", "Our DFT code, HSE06 single point with band energies (8 atoms, 5×5×5 k-mesh, bands at 2 k-points): 2.0 min on 16 vCPUs (AMD EPYC).", "Our DFT code, r²SCAN single point with band energies (8 atoms, 5×5×5 k-mesh, bands at 4 k-points): 14 s on 4 vCPUs (AMD EPYC).", "Our DFT code, r²SCAN DFPT permittivity and Born charges with their ground state (8 atoms, 48 k-points): 1.8 min on 16 vCPUs (AMD EPYC).", "Our DFT code, r²SCAN DFPT Γ-point phonons with their ground state (8 atoms, 48 k-points): 12 min on 16 vCPUs (AMD EPYC).", "pydefect, finite-size charge corrections, 3 runs: 2 to 3 s each on 4 vCPUs, summing to 8 s.", "Its runs, timed or not, include those on the perfect crystal, and the semilocal search for the defect's structures."]}}